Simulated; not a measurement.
{"formula": "MgAuF5", "space_group": "P-1", "property": "effective masses", "method": {"name": "r²SCAN without spin–orbit coupling or phonons, as the bare bands' conductivity masses, averaged over each edge's carriers at 300 K", "program": "The DFT code and BoltzTraP2 26.3.1"}, "notes": ["A carrier's mass is the harmonic mean over directions.", "The distance to the next band is the least at one k-point, among the states within 0.1 eV of the edge.", "Values are capped at 50 mₑ. A heavier mass is only rough, and the interpolation's noise can make it far too light.", "Coordinates of k are in the reciprocal axes of the conventional cell.", "The remaining notes are on the crystal's structure and ground state.", "In our tests on compounds of Rh, Ir, Pd, Pt or Au with oxygen or a halogen, the gap in r²SCAN was typically 30 to 50% narrower than HSE06's, which may itself be too wide."], "caution": "Some of these results are doubtful; see the notes after them.", "values": {"electron_mass_mₑ": 6.2, "electron_masses_by_direction_mₑ": {"at 21° from [10−1]": 3.3, "at 11° from [1−11]": 6.0, "at 24° from [110]": "over 50"}, "electron_density_of_states_mass_mₑ": 11, "effective_density_of_conduction_states_at_300_K_per_cm3": 8.9e+20, "conduction_bottom_at": "near k = (−0.18, 0.39, 0.45)", "distance_to_the_next_conduction_band_eV": 3.91, "hole_mass_mₑ": 3.7, "hole_masses_by_direction_mₑ": {"at 10° from [01−1]": 1.7, "at 12° from [1−1−1]": 4.9, "at 25° from [110]": 26}, "hole_density_of_states_mass_mₑ": 5.7, "effective_density_of_valence_states_at_300_K_per_cm3": 3.4e+20, "valence_top_at": "zone-boundary point k = (−0.5, 0.5, 0.5)", "distance_to_the_next_valence_band_eV": 0.19}, "structure": {"cell": {"a": 3.807, "b": 4.985, "c": 5.4, "alpha": 91.22, "beta": 97.67, "gamma": 109.53}, "sites": [["Mg", "1a", 0, 0, 0], ["Au", "1g", 0, 0.5, 0.5], ["F", "1d", 0.5, 0, 0], ["F", "2i", 0.14, 0.3629, 0.8157], ["F", "2i", 0.1842, 0.2353, 0.3363]], "relaxed_in": "r²SCAN", "starting_structure": "a calculated one, made by putting other elements into a structure from the Materials Project or the Crystallography Open Database and relaxing it with the learned potential PET-OMat"}, "ground_state": {"method": "r²SCAN", "program": "dft", "energy_above_hull_meV_per_atom": 17, "magnetic_order": "none"}, "notes_on_the_results": {"notes": ["Electrons, whose edge lies at a point near k = (−0.18, 0.39, 0.45): 3.31 mₑ at 21° from [10−1], 5.98 at 11° from [1−11] and 61 at 24° from [110], with a harmonic mean of 6.18. Their density-of-states mass, with all bands and valleys, is 10.8 mₑ. At the edge's own wavevector, the next band lies 4.92 eV higher. Among the states within 0.1 eV of the edge, that vertical distance falls to about 3.91 eV."], "on_the_method": {"known_error": "We have no test on bands as narrow as its electrons' and holes', whose masses depend strongly on the functional, and whose real carriers often hop as small polarons."}}, "run_times": {"this_property": ["r²SCAN single point with band energies, 3 runs (7 atoms, 96 k-points): from 5 s (bands at 1 k-point) to 14 s (bands at 298 k-points) on 4 vCPUs (AMD EPYC), summing to 29 s.", "r²SCAN single point with band energies, 2 runs (7 atoms, 96 k-points, bands at 320 k-points): 6 to 7 s each on 16 vCPUs.", "BoltzTraP2, band interpolation and Boltzmann transport (7 atoms, 4 bands, 547 irreducible k-points): 8 s on 4 vCPUs (AMD EPYC).", "Together these used 5.9 vCPU-minutes."]}}